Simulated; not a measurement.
{"formula": "MgPdO3", "space_group": "R3c", "property": "relaxed structure and formation energy", "method": {"name": "r²SCAN", "program": "dft", "known_error": "On oxides and halides in our tests, it missed measured formation enthalpies by 0.07 eV per atom and volumes by 1% on average. Its competing phases and elements may have used any of our builds. Put on one zero, their energies agreed within 0.13 meV per atom in nine of ten, but about one magnetic run in fifty ended in another state."}, "notes": ["A learned potential took the relaxation's first steps, and DFT finished it. No distortion of lower symmetry was looked for, except any that an order of spins or orbitals brings, so the crystal may be unstable against one.", "The hull is built from a list of measured and predicted phases of these elements, in the same method. Most of those were relaxed by a learned potential and then loosely by DFT, which in a few left the potential's cell as it was.", "In our tests the cohesive energies of 22 transition metals missed by 0.4 eV per atom on average, and a compound carries its elements' errors in proportion.", "The formation energy is relative to hcp Mg, fcc Pd (ferromagnetic in r²SCAN, unlike the real metal; the moments lower that metal by about 10 meV per Pd atom) and O₂ molecules.", "Our list of phases has no other structure of this formula, so none was compared."], "caution": "Some of these results are doubtful; see the notes after them.", "structure": {"cell": {"a": 5.121, "c": 13.665}, "sites": [["Mg", "6a", 0, 0, 0], ["Pd", "6a", 0, 0, 0.2026], ["O", "18b", 0.0372, 0.3626, 0.2724]], "relaxed_in": "r²SCAN", "before_relaxation": {"source": "a calculated one from the Open Quantum Materials Database", "space_group": "R3c", "cell": {"a": 5.141, "c": 13.718}, "sites": [["Mg", "6a", 0, 0, 0], ["Pd", "6a", 0, 0, 0.203], ["O", "18b", 0.0344, 0.3646, 0.2713]]}}, "values": {"formation_energy_eV_per_atom": -1.482, "energy_above_hull_meV_per_atom": 33, "cohesive_energy_eV_per_atom": 4.35, "band_gap_eV": 1.01, "gap_is_direct": true, "least_direct_gap_eV": 1.01, "density_g_per_cm3": 5.74, "volume_Å3_per_atom": 10.34, "magnetic_order": "none", "dimensions_of_bonding": 3, "is_polar": true, "nearest_neighbours_Å": {"Mg–O": 2.01, "Pd–O": 2.01}, "neighbours": {"Mg": "6 O (3 at 2.01 and 3 at 2.11 Å) [MgO₆ octahedron, angles 78 to 104°]", "Pd": "6 O (3 at 2.01 and 3 at 2.03 Å) [PdO₆ octahedron, angles 82 to 99°]", "O": "2 Mg at 2.01 and 2.11 Å and 2 Pd at 2.01 and 2.03 Å"}, "shortest_distances_of_other_pairs_Å": {"Mg–Pd": 2.77, "Mg–Mg": 3.73, "Pd–Pd": 3.73}, "lowest_mixture_of_other_formulas": [{"formula": "Mg2PdO4", "space_group": "Cmmm", "share_of_atoms": 0.56, "formation_energy_eV_per_atom": -1.952, "structure_is_by_analogy": true}, {"formula": "MgPd3O6", "space_group": "Cmmm", "share_of_atoms": 0.4, "formation_energy_eV_per_atom": -1.053, "structure_is_by_analogy": true}, {"formula": "O2", "space_group": "C2/m", "share_of_atoms": 0.04, "formation_energy_eV_per_atom": -0.028, "structure_is_from": "the Materials Project"}], "energy_above_that_mixture_meV_per_atom": 33}, "notes_on_the_results": {"notes": ["Through its 6 O, Mg shares a face with 1 Pd, edges with 3 Pd, and corners with 6 Mg (Mg–O–Mg 130°) and 3 Pd. Through its 6 O, Pd shares a face with 1 Mg, edges with 3 Mg, and corners with 3 Mg and 6 Pd (Pd–O–Pd 135°).", "The relaxed crystal is itself among the listed phases, one from OQMD.", "No moments survive from a start with parallel spins.", "The band gap is direct, at the zone-boundary point k = (0, 0.5, 1). Here k is in the reciprocal axes of the conventional cell.", "In our tests on compounds of Rh, Ir, Pd, Pt or Au with oxygen or a halogen, so narrow a gap in r²SCAN was typically 45 to 65% narrower than HSE06's, which may itself be too wide."]}, "run_times": {"relaxation_and_ground_state": ["The learned potential PET-MAD, first guess at the structure, which DFT may not use (10 atoms): 15 s on 4 vCPUs (AMD EPYC).", "r²SCAN single point, 2 runs (10 atoms): 13 s (432 k-points) and 14 s (108 k-points, spin-polarised) on 4 vCPUs (AMD EPYC).", "r²SCAN relaxation (10 atoms, 108 k-points, 5 steps): 9 s on 4 vCPUs (AMD EPYC).", "r²SCAN single point with band energies, 2 runs (10 atoms, 108 k-points): 8 s (bands at 5 k-points) and 12 s (bands at 65 k-points) on 4 vCPUs (AMD EPYC).", "Together these used 4.7 vCPU-minutes."]}}